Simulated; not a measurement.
{"formula": "Y2ScInS6", "space_group": "R3", "property": "elastic stiffness", "method": {"name": "r²SCAN, from the stresses under strains of about 1% with the atoms relaxed, at 0 K", "program": "dft", "known_error": "In our tests of r²SCAN on semiconductors and insulators without moments, the bulk modulus was typically 6% from the measured one (167 crystals), and the shear modulus 4%, mostly too high (57)."}, "notes": ["The constants are the independent ones, in Voigt's notation, with x along a and y in the plane of a and b.", "The first three moduli are a polycrystal's, as Hill's means of Reuss's and Voigt's bounds, and they give the sound speeds and the Debye temperature. The hydrostatic bulk modulus is a single crystal's, in the limit of zero pressure. The minimum conductivity is Cahill's estimate of what vibrations alone would carry in the same solid fully disordered, at high temperature, and isn't the crystal's.", "An elastically stable crystal can still have unstable vibrations.", "The remaining notes are on the crystal's structure and ground state.", "The gap in r²SCAN is typically 20 to 30% too narrow, by our tests."], "values": {"bulk_modulus_GPa": 77.6, "shear_modulus_GPa": 26.6, "young_modulus_GPa": 71.7, "poisson_ratio": 0.35, "elastically_stable": true, "elastic_constants_GPa": {"C11": 120, "C12": 69.4, "C13": 55.4, "C33": 103, "C44": 27.5, "C14": 0.6, "C15": 3.3}, "density_g_per_cm3": 3.75, "hydrostatic_bulk_modulus_GPa": 76.9, "bulk_modulus_bounds_GPa": [76.9, 78.2], "shear_modulus_bounds_GPa": [26.4, 26.9], "universal_anisotropy_index": 0.11, "bulk_over_shear_modulus": 2.91, "young_moduli_along_x_y_z_GPa": [71.9, 71.9, 70.8], "linear_compressibilities_along_x_y_z_per_TPa": [3.57, 3.57, 5.86], "longitudinal_sound_speed_km_per_s": 5.49, "transverse_sound_speed_km_per_s": 2.67, "mean_sound_speed_km_per_s": 3.0, "debye_temperature_K": 312, "minimum_lattice_thermal_conductivity_W_per_m_K": 0.73}, "structure": {"cell": {"a": 6.731, "c": 17.961}, "sites": [["Y", "3a", 0, 0, 0], ["Y", "3a", 0, 0, 0.4954], ["Sc", "3a", 0, 0, 0.6978], ["In", "3a", 0, 0, 0.2024], ["S", "9b", 0.0415, 0.348, 0.7683], ["S", "9b", 0.0427, 0.684, 0.2684]], "relaxed_in": "r²SCAN", "starting_structure": "a calculated one from the Alexandria database"}, "ground_state": {"method": "r²SCAN", "program": "dft", "energy_above_hull_meV_per_atom": 52, "magnetic_order": "none"}, "run_times": {"this_property": ["r²SCAN relaxation in a fixed cell for the elastic constants, 5 runs (10 atoms, 98 k-points): from 7 s (2 steps) to 23 s (5 steps) on 16 vCPUs (AMD EPYC), summing to 93 s."]}}